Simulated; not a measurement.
{"formula": "Ag2InGaTe4", "space_group": "I-4", "property": "phonon spectrum", "method": {"name": "harmonic phonons by finite displacements in r²SCAN+rVV10", "program": "The DFT code for the forces and phonopy 4.13 for the interpolation, with our own scripts for the force constants and sums", "known_error": "In our tests of r²SCAN on insulators without moments, the highest optical frequency at Γ, without any longitudinal shift, was typically 1.3% from the measured one (91 crystals) and the entropy at 298 K 1.2% (62), with nine in ten within about 6 and 4%, but one soft polar mode was 30% too low."}, "notes": ["The force constants are from frozen waves at 4 distinct wavevectors, on a superlattice that is at least 12 Å across.", "The LO–TO splitting is from Born charges and ε∞ found by perturbation theory with r²SCAN.", "The optical frequencies at Γ are without the shift of the longitudinal modes.", "The sums over the modes are given whether or not the crystal survives to each temperature, and leave out anharmonicity and thermal expansion.", "An instability between the calculated wavevectors could be missed, as could a weak one to a uniform strain.", "The Debye temperature is that of a Debye spectrum with the same mean frequency, and can lie far from the usual one, which rests on the sound waves.", "The dispersion's lines are in the reciprocal axes of the conventional cell, and run from Γ up to the wave that doubles the primitive cell. A point with * is interpolated, which is least sure for the lowest branches, and can make a real mode imaginary. At ζ = 0 the longitudinal modes have their shift for that direction.", "Wavevectors q are in the reciprocal axes of the conventional cell.", "The values leave out spin–orbit coupling.", "The remaining notes are on the crystal's structure and ground state.", "r²SCAN+rVV10 puts Cu's and Ag's filled d levels too high, so such a compound's gap is typically 0.6 to 1.1 eV too narrow, and can close.", "With spin–orbit coupling a gap in r²SCAN+rVV10 is usually too narrow, so it needn't be nearer the real one than the gap without."], "structure": {"cell": {"a": 6.398, "c": 12.418}, "sites": [["Ag", "2a", 0, 0, 0], ["Ag", "2c", 0, 0.5, 0.25], ["In", "2b", 0, 0, 0.5], ["Ga", "2d", 0, 0.5, 0.75], ["Te", "8g", 0.2373, 0.2573, 0.8697]], "relaxed_in": "r²SCAN+rVV10", "starting_structure": "a calculated one from the Materials Project"}, "values": {"has_imaginary_modes": false, "highest_frequency_cm-1": 208, "optical_frequencies_at_gamma_cm-1": [27, 27, 47, 54, 58, 58, 110, 110, 122, 124, 126, 132, 137, 137, 140, 168, 168, 173, 197, 199, 199], "highest_longitudinal_frequency_at_gamma_cm-1": 208, "frequencies_at_zone_boundary_cm-1": {"q = (0, 0, 1)": [25, 25, 36, 36, 37, 42, 44, 44, 78, 84, 114, 114, 128, 134, 135, 135, 138, 141, 170, 170, 177, 205, 205, 205], "q = (1/2, 1/2, 0)": [26, 27, 30, 31, 35, 37, 52, 55, 91, 96, 107, 108, 128, 130, 133, 134, 142, 144, 168, 171, 172, 200, 201, 206], "q = (1/2, 0, 1/2)": [29, 31, 35, 40, 44, 50, 56, 58, 82, 84, 104, 107, 124, 130, 135, 137, 139, 142, 168, 173, 175, 193, 205, 207]}, "dispersion_cm-1": {"(ζ, 0, 0)": {"ζ = 0": [0, 0, 0, 27, 27, 47, 54, 58, 58, 110, 111, 122, 124, 126, 132, 137, 138, 140, 168, 173, 173, 197, 200, 208], "ζ = 1/4*": [19, 23, 30, 33, 39, 45, 54, 57, 57, 103, 106, 119, 124, 130, 133, 138, 138, 139, 168, 173, 174, 195, 202, 208], "ζ = 1/2*": [30, 32, 32, 38, 46, 52, 53, 57, 76, 91, 99, 110, 122, 131, 136, 137, 139, 141, 168, 173, 175, 194, 204, 207], "ζ = 3/4*": [28, 30, 36, 37, 42, 45, 47, 51, 81, 88, 103, 111, 126, 129, 136, 137, 139, 142, 170, 172, 175, 199, 205, 206], "ζ = 1": [25, 25, 36, 36, 37, 42, 44, 44, 78, 84, 114, 114, 128, 134, 135, 135, 138, 141, 170, 170, 177, 205, 205, 205]}, "(ζ, ζ, 0)": {"ζ = 0": [0, 0, 0, 27, 27, 47, 54, 58, 58, 110, 111, 122, 124, 126, 132, 137, 138, 140, 168, 173, 173, 197, 200, 208], "ζ = 1/8*": [14, 16, 27, 30, 31, 46, 54, 57, 58, 105, 109, 122, 123, 128, 132, 137, 139, 140, 169, 171, 175, 196, 200, 208], "ζ = 1/4*": [25, 28, 29, 33, 44, 50, 53, 55, 60, 99, 107, 117, 124, 130, 133, 138, 139, 140, 170, 170, 175, 195, 202, 206], "ζ = 3/8*": [28, 28, 32, 32, 40, 41, 51, 55, 78, 99, 107, 111, 125, 131, 134, 136, 140, 143, 169, 171, 173, 198, 203, 205], "ζ = 1/2": [26, 27, 30, 31, 35, 37, 52, 55, 91, 96, 107, 108, 128, 130, 133, 134, 142, 144, 168, 171, 172, 200, 201, 206]}, "(0, 0, ζ)": {"ζ = 0": [0, 0, 0, 27, 27, 47, 54, 58, 58, 110, 110, 122, 124, 126, 137, 137, 138, 140, 168, 168, 177, 200, 200, 206], "ζ = 1/4*": [9, 9, 21, 27, 27, 46, 53, 56, 56, 110, 110, 119, 124, 127, 136, 136, 137, 142, 169, 169, 177, 200, 200, 206], "ζ = 1/2*": [19, 19, 29, 29, 38, 46, 51, 52, 52, 109, 112, 112, 125, 130, 136, 136, 136, 143, 169, 169, 177, 202, 202, 205], "ζ = 3/4*": [24, 24, 31, 31, 38, 44, 47, 47, 64, 96, 113, 113, 127, 133, 135, 135, 136, 142, 170, 170, 177, 204, 204, 205], "ζ = 1": [25, 25, 36, 36, 37, 42, 44, 44, 78, 84, 114, 114, 128, 134, 135, 135, 138, 141, 170, 170, 177, 205, 205, 205]}}, "density_of_states": {"bin_width_cm-1": 20, "percent_of_modes": [1, 18, 16, 2, 5, 9, 20, 5, 12, 4, 9]}, "mean_frequency_cm-1": 110, "mean_frequency_by_element_cm-1": {"Ag": 79, "In": 115, "Ga": 160, "Te": 111}, "debye_temperature_of_the_mean_frequency_K": 210, "widest_gap_cm-1": 21, "branch_groups": [{"branches": 18, "range_cm-1": [0, 146], "kinetic_energy_percent": {"Te": 53, "Ag": 33}}, {"branches": 3, "range_cm-1": [167, 177], "kinetic_energy_percent": {"Te": 51, "In": 48}}, {"branches": 3, "range_cm-1": [193, 208], "kinetic_energy_percent": {"Ga": 68, "Te": 31}}], "zero_point_energy_meV_per_atom": 20.4, "vibrational_free_energy_meV_per_atom": {"50 K": 18, "100 K": 10, "200 K": -21, "298 K": -63, "600 K": -237, "1000 K": -528}, "vibrational_entropy_J_per_K_mol_atoms": {"50 K": 10.0, "100 K": 21.4, "200 K": 36.6, "298 K": 46.1, "600 K": 63.3, "1000 K": 75.9}, "isochoric_heat_capacity_J_per_K_mol_atoms": {"50 K": 12.6, "100 K": 19.8, "200 K": 23.4, "298 K": 24.2, "600 K": 24.8, "1000 K": 24.9}, "isochoric_specific_heat_at_298_K_J_per_g_K": 0.213, "mean_on_site_force_constant_N_per_m": {"Ag": 52, "In": 114, "Ga": 122, "Te": 114}, "rms_displacement_along_one_axis_at_298_K_Å": {"Ag": 0.178, "In": 0.133, "Ga": 0.126, "Te": 0.131}, "rms_displacement_along_one_axis_at_0_K_Å": {"Ag": 0.054, "In": 0.044, "Ga": 0.047, "Te": 0.042}, "rms_displacement_by_axis_at_298_K_Å": {"Ag": {"c": 0.177, "perpendicular to c": 0.179}, "In": {"c": 0.128, "perpendicular to c": 0.136}, "Ga": {"c": 0.122, "perpendicular to c": 0.128}, "Te": {"c": 0.135, "perpendicular to c": 0.129}}}, "ground_state": {"method": "r²SCAN+rVV10", "program": "dft", "energy_above_hull_meV_per_atom": 2, "magnetic_order": "none"}, "notes_on_the_results": {"notes": ["The zone's boundary is listed only where a wave doubles the cell. The softest mode there has 58% of its kinetic energy on Ag and 42% on Te. Ag moves furthest."]}, "run_times": {"this_property": ["r²SCAN+rVV10 single point (8 atoms, 256 k-points): 35 s on 4 vCPUs (AMD EPYC).", "r²SCAN+rVV10 single point, 58 runs: from 18 s (8 atoms, 256 k-points) to 69 s (16 atoms, 128 k-points) on 16 vCPUs (AMD EPYC), summing to 38 min.", "r²SCAN DFPT permittivity and Born charges with their ground state (8 atoms, 144 k-points, further k-points of its own for the field's response): 73 s on 16 vCPUs (AMD EPYC).", "phonopy, phonon spectrum and thermal properties from given force constants (8 atoms): 2 s on 4 vCPUs (Intel Xeon).", "phonopy, phonon density of states from given force constants (8 atoms): 2 s on 4 vCPUs (Intel Xeon).", "phonopy, phonon dispersion from given force constants (8 atoms): 1 s on 4 vCPUs (Intel Xeon).", "Together these used 11 vCPU-hours."]}}